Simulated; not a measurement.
{"formula": "Hf2MnAl3", "space_group": "R-3m", "property": "electric field gradients and quadrupole couplings", "method": {"name": "r²SCAN", "program": "dft", "known_error": "In our tests on 74 crystals, none a known magnet or with a U, 83 quadrupole couplings lay typically 10% from the measured ones, but small ones can be far off, and in four salts with nearly degenerate d orbitals Fe's Mössbauer splittings were mostly 1.6 to 3 times too large."}, "notes": ["The gradients are for atoms at rest. Vzz is the tensor's principal value of largest size. A coupling is the size of eQVzz/h, for the isotope's tabulated quadrupole moment Q (Stone, IAEA, INDC(NDS)-0833, 2021).", "Spin–orbit coupling is left out, which can move the gradients at and beside Hf. In our tests it moved some heavy elements' by next to nothing, and Bi's in Bi₂Se₃ by over half.", "The remaining notes are on the crystal's structure and ground state.", "r²SCAN can give a metal moments that are too large, or that the real one lacks, and can choose the wrong order."], "caution": "Some of these results are doubtful; see the notes after them.", "values": {"sites": {"Hf": {"Vzz_1e21_V_per_m2": 2.18, "asymmetry": 0.03, "isotope": "177Hf", "quadrupole_coupling_size_MHz": 178, "highest_NQR_line_MHz": 38.1}, "Mn": {"Vzz_1e21_V_per_m2": 0.94, "asymmetry": 0.24, "isotope": "55Mn", "quadrupole_coupling_size_MHz": 7.5, "highest_NQR_line_MHz": 2.22}, "Al": {"Vzz_1e21_V_per_m2": -1.74, "asymmetry": 0.16, "isotope": "27Al", "quadrupole_coupling_size_MHz": 6.18, "highest_NQR_line_MHz": 1.84}}}, "structure": {"cell": {"a": 5.256, "c": 12.74}, "sites": [["Hf", "6c", 0, 0, 0.3729], ["Mn", "3a", 0, 0, 0], ["Al", "9d", 0.5, 0, 0.5]], "relaxed_in": "r²SCAN", "starting_structure": "a calculated one from the Alexandria database"}, "ground_state": {"method": "r²SCAN", "program": "dft", "energy_above_hull_meV_per_atom": 8, "magnetic_order": "antiferromagnetic"}, "notes_on_the_results": {"notes": ["By Löwdin's projections, Al's p orbital along the axis of Vzz holds 0.98 electrons, and the two across it 0.78 each on average. These counts move charge from anions to cations, so they compare only between sites with like neighbours, and to about 0.03 electron. In our tests an imbalance of under 0.2 electron followed the gradient poorly.", "At Hf and Mn, a coarser mesh of k-points may change the gradient by up to a quarter, or by 0.04 × 10²¹ V/m² where it is small.", "The gradients are those of the magnetic state, whose order, uneven filling of the orbitals or slight distortion can give a site a gradient or an asymmetry that the structure's symmetry forbids. Where it makes a site's atoms differ, the largest is given. Vzz runs from −1.74 to −1.22 at Al and from +0.94 to +2.18 at Hf. An NQR line leaves out the hyperfine field of that order, which would split it.", "The remaining notes are on the crystal's structure and ground state.", "The crystal lies 8 meV per atom above another structure of this formula, one from Alexandria in space group P6_3/mmc.", "In its magnetic order, a distortion strains the crystal by up to 0.2% and shifts atoms by up to 0.03 Å, which is averaged out in the structure that is given."]}, "run_times": {"this_property": ["r²SCAN single point with electric field gradients, 2 runs (24 atoms, spin-polarised): 76 s (240 k-points) and 2.0 min (432 k-points) on 16 vCPUs (AMD EPYC).", "r²SCAN single point (24 atoms, 256 k-points, spin-polarised): 2.1 min on 16 vCPUs (AMD EPYC).", "Together these used 86 vCPU-minutes."]}}